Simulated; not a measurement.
{"formula": "AlPO4", "space_group": "P2/c", "property": "band gap", "method": {"name": "HSE06, without phonons or spin–orbit coupling, but for the values that name the coupling", "program": "dft"}, "notes": ["Coordinates of k are in the reciprocal axes of the conventional cell."], "values": {"band_gap_eV": 7.71, "gap_type": "indirect", "valence_top_at": "zone-boundary point k = (0, 0.5, 0)", "conduction_bottom_at": "Γ", "least_direct_gap_eV": 7.77, "least_direct_gap_at": "Γ", "band_gap_with_spin_orbit_eV": 7.71}, "measured": ["Measured on AlPO4 (phase not stated): optical gap 8.1 eV."], "structure": {"cell": {"a": 10.88, "b": 4.872, "c": 8.74, "beta": 90.26}, "sites": [["Al", "2e", 0, 0.0372, 0.25], ["Al", "4g", 0.3342, 0.2446, 0.9844], ["P", "2f", 0.5, 0.4623, 0.25], ["P", "4g", 0.1668, 0.2605, 0.5154], ["O", "4g", 0.0689, 0.2374, 0.3904], ["O", "4g", 0.1145, 0.1649, 0.6683], ["O", "4g", 0.205, 0.4395, 0.0307], ["O", "4g", 0.2809, 0.0916, 0.4731], ["O", "4g", 0.3977, 0.3546, 0.8127], ["O", "4g", 0.4473, 0.2777, 0.1247]], "relaxed_in": "r²SCAN", "starting_structure": "a measured one from the Crystallography Open Database"}, "ground_state": {"method": "r²SCAN", "program": "dft", "energy_above_hull_meV_per_atom": 0, "band_gap_eV": 6.53, "magnetic_order": "none"}, "notes_on_the_results": {"notes": ["Spin–orbit coupling doesn't change the gap in r²SCAN on this structure, and so is taken not to change HSE06's."], "on_the_method": {"known_error": "In our tests on 19 crystals other than halides to which it gave over 6 eV, HSE06 missed the measured gap, mostly an edge of absorption, by 0.65 eV on average, and was usually too narrow."}}, "run_times": {"this_property": ["HSE06 single point with band energies (36 atoms, 18 k-points, bands at 6 k-points): 32 s on 16 vCPUs (AMD EPYC).", "r²SCAN+SOC single point with band energies (36 atoms, 24 k-points, with a search for the band edges over many further k-points): 29 s on 16 vCPUs (AMD EPYC).", "Together these used 16 vCPU-minutes.", "Of these, the runs added for a study of the band edges with spin–orbit coupling (methods run: r²SCAN+SOC) used 7.7 vCPU-minutes.", "A calculation may also rest on runs that weren't added for it."]}}